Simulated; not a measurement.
{"step": "N• + H₂ → N–H + H", "site": "a dangling bond on N, backed by two Ga and one Al", "place": "0.8 Å into the Al₀.₂₅Ga₀.₇₅N from interface 2, the N face, (000-1), of Al₀.₂₅Ga₀.₇₅N under SiO₂", "stack": "SiO₂ on the polar faces of Al₀.₂₅Ga₀.₇₅N", "series": ["the step X• + H₂ → X–H + H (X is the site's own atom), at the dangling bonds in a stack of SiO₂ on the polar faces of Al₀.₂₅Ga₀.₇₅N"], "model": "The clean cell has 266 atoms and is 11.5 × 11.5 Å in the plane. It repeats 12 Å of Al₀.₂₅Ga₀.₇₅N and 13 Å of amorphous SiO₂, with no vacuum. In the plane the Al₀.₂₅Ga₀.₇₅N has r²SCAN's lattice constant of GaN (a = 3.184 Å). About a quarter of each plane's cations are Al, at random, but its band edges are an ordered alloy's. The film is one small, fully bonded network of about 2.3 g/cm³, which stands in for the glass. Interface 1 has nine Ga–O and three Al–O bonds to the film. Interface 2 has seven N–Si and four N–Ga bonds to the film, with four Ga atoms in the film beside it. Both faces' bonding was chosen by counting electrons, to fill every bond and to offset the crystal's polarisation. The cell has one threefold Al atom and three threefold O atoms. The cell began with the bonds of a model of SiO₂ on the polar faces of GaN. That is one of 48 networks that were annealed by switching bonds under a model of springs, with six H atoms on chosen sorts of site. The learned potential PET-MAD relaxed the lowest, and r²SCAN chose among eight for a low energy, a clean gap, a small field in the channel and a usual density. The cell was aged until 47 anneals and pushes with PET-MAD proposed nothing that r²SCAN put 0.01 eV lower. r²SCAN then relaxed its atoms and its period. A real interface has many local structures, and this is only one.", "method": "Plane-wave PAW DFT in our DFT code, with waves that fade out about a cutoff of 510 eV and end at 561, the one k-point (¼, ¼, ¼) and 0.01 eV of Gaussian smearing. A model of springs sketched routes for this step, with its possible partners and the sides from which they meet. A learned potential followed those, and proposed 2 routes. The meta-GGA r²SCAN took a single point at each one's top, and relaxed the ends of each, with all atoms free in a fixed lattice. It ran a climbing-image nudged elastic band of five inner images on 2 of them, and the one with about the lowest top is given, with a preference for the named bonds and for low ends. The screened hybrid HSE06 then relaxed that route's ends and band again. The values in the double range-separated hybrid HISS and the long-range corrected hybrid LC-ωPBE are single points on HSE06's structures. The values in r²SCAN+rVV10 and the GGA RPBE are single points on r²SCAN's structures. The periodic images of each stage's fitted dipole are removed by this study's own model of layered dielectrics. Every functional's start, top and end were solved with a search for lower electronic states. This is one step at one site of one model, and another mechanism can be lower. The energies have no vibrations, tunnelling or temperature.", "known_errors": "Against 10 measured activation energies of H₂'s reaction with dangling bonds and of the H's loss, with zero-point terms, HSE06 was 0.35 eV off on average (16% of their size). That missed our marks, but beat predicting no change between like cases. The others' mean misses were: HISS 0.36 eV (17%), r²SCAN 0.39 eV (18%). At the Si and Ge of a channel, its barriers counted from H₂ in the gas were on average 0.33 eV too low (21%), and its energies to free an H atom 0.48 eV too high (18%). Some of the measured barriers count from H₂ dissolved in the oxide, which could move that first error by 0.1 eV (6%) either way. Those are all in Si, SiGe, SiC or SiO₂, and no other material's, passivant's or step's energy was checked. In 162 cases drawn at random, a wider search from another seed found a top over 0.1 eV lower in r²SCAN for 11, by up to 1.05 eV (65% of its barrier). In 124 cases, VASP's r²SCAN barrier on the same structures differed by 0.01 eV on average (0.9%). A site alone was relaxed once from the clean stack's structure, with no search for lower forms. ", "notes": ["In HSE06 and r²SCAN the start lies under 0.03 eV below the top, and so is hardly a minimum.", "In r²SCAN the top is that of the reactants' approach, and H267–H268 breaks between later images, so no rates are given.", "In r²SCAN another route's start, with the reactants placed otherwise, lies 0.57 eV under this one's, so the barrier from there is that much higher."], "conventions": "The reaction energy is the end's less the start's. Each is this route's own local minimum, with the reactants or the products side by side, and their lowest form can lie well under it. Atoms keep their numbers in the clean stack, but for added ones and the site's own H, which follow those, and z runs across the layers. Each near atom is given in one periodic image, so a bond may cross the cell's edge. An IAO charge is an atom's charge in our DFT code's intrinsic atomic orbitals.", "bonds_in_HSE06": {"broken": ["H267–H268"], "formed": ["N2–H267"]}, "barrier_eV": {"HSE06": 0.01, "HISS": 0.04, "LC-ωPBE": 0.05, "r²SCAN": 0.01, "r²SCAN+rVV10": 0.01, "RPBE": 0.0}, "reverse_barrier_eV": {"HSE06": 0.76, "HISS": 0.77, "LC-ωPBE": 0.89, "r²SCAN": 0.68, "r²SCAN+rVV10": 0.69, "RPBE": 0.62}, "reaction_energy_eV": {"HSE06": -0.75, "HISS": -0.73, "LC-ωPBE": -0.84, "r²SCAN": -0.67, "r²SCAN+rVV10": -0.69, "RPBE": -0.62}, "eV over the neutral dangling bond alone and H₂ in the gas": {"start": {"HSE06": 0.63, "HISS": 0.59, "LC-ωPBE": 0.64, "r²SCAN": 0.55, "r²SCAN+rVV10": 0.44, "RPBE": 0.93}, "top": {"HSE06": 0.64, "HISS": 0.63, "LC-ωPBE": 0.69, "r²SCAN": 0.56, "r²SCAN+rVV10": 0.45, "RPBE": 0.93}, "end": {"HSE06": -0.12, "HISS": -0.14, "LC-ωPBE": -0.2, "r²SCAN": -0.12, "r²SCAN+rVV10": -0.25, "RPBE": 0.32}}, "eV over the neutral passivated site alone and a free H atom": {"start": {"HSE06": 1.06, "HISS": 1.05, "LC-ωPBE": 1.17, "r²SCAN": 0.79, "r²SCAN+rVV10": 0.72, "RPBE": 1.04}, "top": {"HSE06": 1.07, "HISS": 1.09, "LC-ωPBE": 1.22, "r²SCAN": 0.79, "r²SCAN+rVV10": 0.73, "RPBE": 1.04}, "end": {"HSE06": 0.31, "HISS": 0.32, "LC-ωPBE": 0.33, "r²SCAN": 0.11, "r²SCAN+rVV10": 0.03, "RPBE": 0.43}}, "reaction_energy_between_the_separated_parts_eV": {"HSE06": -0.43, "HISS": -0.47, "LC-ωPBE": -0.53, "r²SCAN": -0.23, "r²SCAN+rVV10": -0.28, "RPBE": -0.11}, "agreement_of_the_functionals": {"spread_of_the_barrier": "0.05 eV, where HSE06's barrier is 0.01 eV", "all_give_the_reaction_energy_one_sign": true}, "paths": {"HSE06": {"distance_along_it_angstrom": [0.0, 0.62, 1.06, 1.49, 2.0, 2.36, 2.83], "uncorrected_energy_eV": [0.0, 0.01, -0.02, -0.46, -0.72, -0.74, -0.75], "lengths_angstrom": {"N2–H267": [2.4, 2.01, 1.66, 1.12, 1.03, 1.03, 1.02], "H267–H268": [0.74, 0.75, 0.8, 1.14, 1.66, 1.8, 1.9]}}, "r²SCAN": {"distance_along_it_angstrom": [0.0, 0.5, 0.91, 1.4, 1.83, 2.23, 2.66], "uncorrected_energy_eV": [0.0, 0.01, -0.01, -0.32, -0.63, -0.66, -0.67], "lengths_angstrom": {"N2–H267": [2.4, 2.07, 1.77, 1.19, 1.04, 1.03, 1.03], "H267–H268": [0.74, 0.75, 0.78, 1.04, 1.56, 1.78, 1.88]}}}, "hydrogen's_vibrations_in_r²SCAN": {"moving_atoms_with_all_others_held": ["H267", "H268"], "harmonic_modes_per_cm": {"start": [298, 402, 474, 532, 730, 4310], "top": ["65i", 307, 461, 519, 753, 4132], "end": [296, 538, 618, 944, 1000, 3230], "H₂ in the gas": [4437]}, "zero_point_energy_to_add_eV": {"barrier": {"H": -0.036, "D": -0.025}, "top_over_H₂_in_the_gas": {"H": 0.11, "D": 0.08}, "reverse_barrier": {"H": -0.028, "D": -0.02}, "reaction_energy": {"H": -0.007, "D": -0.005}}}, "rates": {"about": "Estimates as (kT/h) exp(−barrier/kT), with any zero-point term above, and with no entropy or tunnelling. They are for atoms that already lie as at that end, so the supply of a reactant isn't in them. A barrier under 0.15 eV has none, nor has a path with no top between its ends, or an end that is held or that lies over a dip. The isotope ratio is from the harmonic partition functions of the modes above. An error of 0.1 eV is a factor of 18 at 125 °C, and of 6 at 400 °C.", "reverse at 125 °C": {"log10_per_second": {"HSE06": 3.7, "HISS": 3.5, "LC-ωPBE": 2.0}, "spread_in_decades": 1.7, "rate_over_that_with_D_for_every_moving_H": 1.2}, "reverse at 400 °C": {"log10_per_second": {"HSE06": 7.7, "HISS": 7.6, "LC-ωPBE": 6.7}, "spread_in_decades": 1.0, "rate_over_that_with_D_for_every_moving_H": 1.2}}, "electrons_in_HSE06": {"gap of Al₀.₂₅Ga₀.₇₅N, eV": 3.72, "start": {"iao_charges": {"H267": -0.06, "H268": 0.09, "N2": -0.63}, "hirshfeld_spins": {"N2": 0.74}, "localised orbitals over the valence edge of Al₀.₂₅Ga₀.₇₅N": [{"eV": 2.42, "spin": "down", "filling": 0.0, "largest_shares": {"N2": 0.67}}]}, "top": {"iao_charges": {"H267": -0.03, "H268": 0.08, "N2": -0.65}, "hirshfeld_spins": {"N2": 0.69}, "localised orbitals over the valence edge of Al₀.₂₅Ga₀.₇₅N": [{"eV": 2.47, "spin": "down", "filling": 0.0, "largest_shares": {"N2": 0.61}}]}, "end": {"iao_charges": {"H267": 0.32, "H268": 0.02, "N2": -0.88}, "hirshfeld_spins": {"H268": 0.58}, "localised orbitals over the valence edge of Al₀.₂₅Ga₀.₇₅N": [{"eV": 0.5, "spin": "up", "filling": 1.0, "largest_shares": {"H268": 0.48, "O162": 0.18, "O170": 0.08}}, {"eV": 4.8, "spin": "down", "filling": 0.0, "largest_shares": {"H268": 0.27, "Ga142": 0.04}}]}}, "ends_in_HSE06": {"start": [{"atom": "H267", "bonds_angstrom": {"H268": 0.744}}, {"atom": "H268", "bonds_angstrom": {"H267": 0.744}}, {"atom": "N2", "bonds_angstrom": {"Al16": 1.874, "Ga18": 1.917, "Ga28": 1.921}, "bond_angles_degrees": [116.0, 117.6, 118.1]}], "end": [{"atom": "H267", "bonds_angstrom": {"N2": 1.024}}, {"atom": "H268", "bonds_angstrom": {}}, {"atom": "N2", "bonds_angstrom": {"H267": 1.024, "Al16": 1.889, "Ga18": 1.936, "Ga28": 1.939}, "bond_angles_degrees": [105.3, 106.5, 106.7, 111.6, 113.0, 113.1]}]}, "near_atoms_in_HSE06_angstrom": {"start": {"H268": [0.13, -0.03, 0.01], "H267": [0.43, -0.59, 0.4], "O162": [-0.02, 1.84, -0.45], "Si209": [1.43, 2.06, 0.15], "N2": [-0.9, -0.31, 2.37], "O167": [-1.24, -2.23, -0.11], "H176": [2.35, -1.0, 1.22], "O213": [1.37, -2.56, 0.07], "O170": [2.58, 1.19, -0.48], "Ga18": [0.9, 0.27, 2.69], "O244": [1.5, -1.23, -2.13], "O163": [-2.79, 1.2, -0.34], "N5": [1.37, 2.01, 1.96], "Si205": [-0.08, -3.17, 0.41], "Si186": [2.45, -1.95, -1.06], "N4": [2.22, -1.03, 2.23], "Ga28": [-2.27, 1.01, 2.62], "Al16": [-1.33, -2.09, 2.76], "N33": [0.9, 0.29, 4.64], "N43": [-2.24, 0.99, 4.57], "N31": [-1.3, -2.08, 4.63], "Ga47": [-0.88, -0.27, 5.21]}, "top, those over 0.1 Å from the start": {"H268": [0.0, 0.0, 0.0], "H267": [-0.13, -0.53, 0.52]}, "end, those over 0.1 Å from the start": {"H268": [0.66, -0.22, 0.03], "H267": [-0.88, -0.36, 1.14], "O162": [-0.02, 1.71, -0.38], "N2": [-0.9, -0.32, 2.16]}}, "other_routes_in_r²SCAN": ["Its top lies 0.06 eV over the given one's."], "run_times": ["r²SCAN relaxation in our DFT code (266 atoms): 43 s on 16 vCPUs (AMD EPYC).", "r²SCAN single point with a search for lower states in our DFT code, 5 runs (265 to 267 atoms): 146 to 448 s each on 16 vCPUs (AMD EPYC, Intel Xeon).", "sketches of the reaction's routes from a model of springs: 2 s on 2 vCPUs (AMD EPYC).", "searches for saddles and their ends with a learned potential, and not DFT (267 atoms): 121 s on one shared H100.", "r²SCAN single point in our DFT code, 2 runs (267 atoms): 153 to 290 s each on 16 vCPUs (Intel Xeon).", "r²SCAN relaxation of a reaction's end in our DFT code, 8 runs (265 to 267 atoms): 155 to 460 s each on 16 vCPUs (AMD EPYC, Intel Xeon).", "r²SCAN elastic band in our DFT code, 2 runs (267 atoms): 1,086 to 1,550 s each on 32 vCPUs (AMD EPYC, Intel Xeon).", "HSE06 relaxation in our DFT code (266 atoms): 25 s on one H100.", "HSE06 single point with a search for lower states in our DFT code, 5 runs (265 to 267 atoms): 35 to 44 s each on one H200.", "HSE06 relaxation of a reaction's end in our DFT code, 3 runs (265 to 267 atoms): 20 to 31 s each on one H200.", "HSE06 elastic band in our DFT code (267 atoms): 205 s on one H200.", "HISS single point with a search for lower states in our DFT code, 4 runs (265 to 267 atoms): 52 to 91 s each on one H200.", "HISS single point with a search for lower states in our DFT code (266 atoms): 73 s on one H100.", "RPBE single point with a search for lower states in our DFT code, 5 runs (265 to 267 atoms): 142 to 286 s each on 16 vCPUs (AMD EPYC, Intel Xeon).", "r²SCAN+rVV10 single point with a search for lower states in our DFT code, 5 runs (265 to 267 atoms): 160 to 264 s each on 16 vCPUs (AMD EPYC).", "LC-ωPBE single point with a search for lower states in our DFT code, 5 runs (265 to 267 atoms): 67 to 84 s each on one H200.", "r²SCAN displacements of hydrogen in our DFT code, 3 runs (267 atoms): 621 to 1,776 s each on 16 vCPUs (AMD EPYC, Intel Xeon)."]}